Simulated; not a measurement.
{"step": "As–H + HF → As–F + H₂", "site": "a dangling bond on As, backed by one As, one Ga and one In", "place": "1.3 Å into the In₀.₅Ga₀.₅As from interface 1, the upper As-terminated (001) face of In₀.₅Ga₀.₅As under Al₂O₃", "stack": "Al₂O₃ on As-terminated In₀.₅Ga₀.₅As(001)", "series": ["a molecule that takes the H off one passivated site (at H105, a dangling bond on As, backed by one As, one Ga and one In) in a stack of Al₂O₃ on As-terminated In₀.₅Ga₀.₅As(001), by the molecule", "the step X–H + HF → X–F + H₂ (X is the site's own atom), at the dangling bonds in a stack of Al₂O₃ on As-terminated In₀.₅Ga₀.₅As(001)"], "model": "The clean cell has 247 atoms and is 11.8 × 11.7 Å in the plane. It repeats 20 Å of In₀.₅Ga₀.₅As and 12 Å of amorphous Al₂O₃, with no vacuum. The cell is a periodic stack of 20 Å of In₀.₅Ga₀.₅As(001), at its own r²SCAN lattice in the plane, and 12 Å of amorphous Al₂O₃, of about 3.2 g/cm³. The alloy is ordered, with In and Ga in alternate planes that are normal to the interface. The channel's two faces have 13 As–Al and 4 As–H bonds, and 4 As–As between their own atoms. The film has just enough oxygen to close every shell. The learned potentials NEP89 and PET-MAD melted the film and cooled it over about 110 ps, with restraints that kept the faces' chosen bonds, the layers and a small dipole, and kept it from crystallising. It was chosen from several such quenches for a clean gap and a weak field in the channel, in r²SCAN. r²SCAN made and undid 12 defects in it, to let it settle, and relaxed its atoms and its period. A real interface has many local structures, and this is only one model. Its faces' As was allowed to bond to the film's metal but not to O, which sets a large dipole. Seven As atoms there are threefold. In HSE06 the film's bands, and probably its defects' levels with them, lie 1.7 eV lower against the channel than on a cation-terminated (001) face, and the barrier for electrons is 1.1 eV in place of 2.8. Measured barriers are nearer the latter.", "method": "Plane-wave PAW DFT in our DFT code, with waves that fade out about a cutoff of 510 eV and end at 561, the one k-point (¼, ¼, ¼) and 0.01 eV of Gaussian smearing. A model of springs sketched routes for this step, with its possible partners and the sides from which they meet. A learned potential followed those, and proposed 4 routes. The meta-GGA r²SCAN took a single point at each one's top, and relaxed the ends of each, with all atoms free in a fixed lattice. It ran a climbing-image nudged elastic band of five inner images on 3 of them, and the one with about the lowest top is given, with a preference for the named bonds and for low ends. The screened hybrid HSE06 then relaxed that route's ends and band again. The values in the double range-separated hybrid HISS are single points on HSE06's structures. The values in r²SCAN+rVV10 and the GGA RPBE are single points on r²SCAN's structures. The periodic images of each stage's fitted dipole are removed by this study's own model of layered dielectrics. Every functional's start, top and end were solved with a search for lower electronic states. This is one step at one site of one model, and another mechanism can be lower. The energies have no vibrations, tunnelling or temperature.", "known_errors": "Against 10 measured activation energies of H₂'s reaction with dangling bonds and of the H's loss, with zero-point terms, HSE06 was 0.35 eV off on average (16% of their size). That missed our marks, but beat predicting no change between like cases. The others' mean misses were: HISS 0.36 eV (17%), r²SCAN 0.39 eV (18%). At the Si and Ge of a channel, its barriers counted from H₂ in the gas were on average 0.33 eV too low (21%), and its energies to free an H atom 0.48 eV too high (18%). Some of the measured barriers count from H₂ dissolved in the oxide, which could move that first error by 0.1 eV (6%) either way. Those are all in Si, SiGe, SiC or SiO₂, and no other material's, passivant's or step's energy was checked. In 162 cases drawn at random, a wider search from another seed found a top over 0.1 eV lower in r²SCAN for 11, by up to 1.05 eV (65% of its barrier). In 124 cases, VASP's r²SCAN barrier on the same structures differed by 0.01 eV on average (0.9%). A site alone was relaxed once from the clean stack's structure, with no search for lower forms. ", "notes": ["In HSE06 and r²SCAN the program warned that an end may lie above its minimum, which would make the barrier from it too low.", "In HSE06 the path passes a well of at least 0.23 eV, so it is more than one step, and only one of its tops was climbed.", "In HSE06 the path dips at least 0.13 eV under its start on that side of the top, so the barrier from that dip is higher.", "In r²SCAN the path passes a well of at least 0.31 eV, so it is more than one step, and only one of its tops was climbed.", "In r²SCAN the path dips at least 0.19 eV under its start on that side of the top, so the barrier from that dip is higher."], "conventions": "The reaction energy is the end's less the start's. Each is this route's own local minimum, with the reactants or the products side by side, and their lowest form can lie well under it. Atoms keep their numbers in the clean stack, but for added ones and the site's own H, which follow those, and z runs across the layers. Each near atom is given in one periodic image, so a bond may cross the cell's edge. An IAO charge is an atom's charge in our DFT code's intrinsic atomic orbitals.", "bonds_in_HSE06": {"broken": ["As99–H248", "F249–H250"], "formed": ["As99–F249", "H248–H250"]}, "barrier_eV": {"HSE06": 1.5, "HISS": 1.62, "r²SCAN": 1.32, "r²SCAN+rVV10": 1.33, "RPBE": 1.13}, "reverse_barrier_eV": {"HSE06": 1.19, "HISS": 1.28, "r²SCAN": 1.08, "r²SCAN+rVV10": 1.09, "RPBE": 1.02}, "reaction_energy_eV": {"HSE06": 0.31, "HISS": 0.33, "r²SCAN": 0.23, "r²SCAN+rVV10": 0.24, "RPBE": 0.11}, "eV over the neutral passivated site alone and HF in the gas": {"start": {"HSE06": 0.09, "HISS": 0.03, "r²SCAN": -0.12, "r²SCAN+rVV10": -0.28, "RPBE": 0.44}, "top": {"HSE06": 1.59, "HISS": 1.65, "r²SCAN": 1.2, "r²SCAN+rVV10": 1.05, "RPBE": 1.57}, "end": {"HSE06": 0.4, "HISS": 0.37, "r²SCAN": 0.12, "r²SCAN+rVV10": -0.04, "RPBE": 0.55}}, "eV over the neutral passivated site alone and H₂ in the gas": {"start": {"HSE06": -0.08, "HISS": -0.17}, "top": {"HSE06": 1.42, "HISS": 1.45}, "end": {"HSE06": 0.23, "HISS": 0.17}}, "reaction_energy_between_the_separated_parts_eV": {"HSE06": 0.17, "HISS": 0.2}, "agreement_of_the_functionals": {"spread_of_the_barrier": "0.49 eV, or 33% of HSE06's barrier", "all_give_the_reaction_energy_one_sign": true}, "paths": {"HSE06": {"distance_along_it_angstrom": [0.0, 2.15, 6.02, 9.06, 12.47, 15.86, 17.58], "uncorrected_energy_eV": [0.0, -0.13, 0.08, 0.19, -0.04, 1.52, 0.31], "lengths_angstrom": {"As99–H248": [1.51, 1.51, 2.63, 3.0, 3.23, 3.18, 3.26], "As99–F249": [3.18, 3.56, 4.18, 4.13, 3.96, 2.32, 1.8], "H248–H250": [2.32, 2.59, 0.75, 0.75, 0.75, 0.75, 0.75], "F249–H250": [0.95, 1.01, 3.85, 2.39, 4.92, 2.62, 2.42]}}, "r²SCAN": {"distance_along_it_angstrom": [0.0, 1.87, 4.21, 7.02, 8.8, 11.23, 12.99], "uncorrected_energy_eV": [0.0, -0.1, 0.12, -0.19, 0.37, 1.34, 0.23], "lengths_angstrom": {"As99–H248": [1.51, 1.52, 2.38, 2.75, 3.14, 3.18, 3.25], "As99–F249": [3.19, 3.53, 4.26, 4.06, 3.6, 2.31, 1.82], "H248–H250": [2.35, 2.46, 0.75, 0.75, 0.75, 0.75, 0.75], "F249–H250": [0.95, 1.0, 2.48, 4.16, 3.74, 2.6, 2.42]}}}, "hydrogen's_vibrations_in_r²SCAN": {"moving_atoms_with_all_others_held": ["H248", "H250"], "harmonic_modes_per_cm": {"start": [515, 542, 634, 667, 2155, 3239], "top": [231, 268, 326, 439, 463, 4291], "end": [199, 312, 360, 450, 464, 4289]}, "note": "The top's unstable mode needs atoms that are held here, so it isn't among these, and the top's zero-point term keeps a mode too many.", "zero_point_energy_to_add_eV": {"barrier": {"H": -0.107, "D": -0.076}, "reverse_barrier": {"H": -0.003, "D": -0.002}, "reaction_energy": {"H": -0.104, "D": -0.074}}}, "rates": {"about": "Estimates as (kT/h) exp(−barrier/kT), with any zero-point term above, and with no entropy or tunnelling. They are for atoms that already lie as at that end, so the supply of a reactant isn't in them. A barrier under 0.15 eV has none, nor has a path with no top between its ends, or an end that is held or that lies over a dip. The isotope ratio is from the harmonic partition functions of the modes above. An error of 0.1 eV is a factor of 18 at 125 °C, and of 6 at 400 °C.", "reverse at 125 °C": {"log10_per_second": {"HSE06": -2.1, "HISS": -3.2, "r²SCAN": -0.7, "r²SCAN+rVV10": -0.8, "RPBE": 0.0}, "spread_in_decades": 3.2, "rate_over_that_with_D_for_every_moving_H": 1.0}, "reverse at 400 °C": {"log10_per_second": {"HSE06": 4.3, "HISS": 3.6, "r²SCAN": 5.1, "r²SCAN+rVV10": 5.0, "RPBE": 5.5}, "spread_in_decades": 1.9, "rate_over_that_with_D_for_every_moving_H": 1.0}}, "electrons_in_HSE06": {"gap of In₀.₅Ga₀.₅As, eV": 0.52, "start": {"iao_charges": {"H248": -0.01, "F249": -0.45, "H250": 0.43, "As99": 0.06}}, "top": {"iao_charges": {"H248": 0.0, "F249": -0.58, "H250": 0.03, "As99": 0.29}, "localised orbitals over the valence edge of In₀.₅Ga₀.₅As": [{"eV": 0.65, "spin": "both", "filling": 0.0, "largest_shares": {"As99": 0.33, "As104": 0.11, "F249": 0.07, "Ga92": 0.06}}]}, "end": {"iao_charges": {"H248": -0.01, "F249": -0.51, "H250": 0.03, "As99": 0.51}}}, "ends_in_HSE06": {"start": [{"atom": "H248", "bonds_angstrom": {"As99": 1.512}}, {"atom": "F249", "bonds_angstrom": {"H250": 0.946}}, {"atom": "H250", "bonds_angstrom": {"F249": 0.946}}, {"atom": "As99", "bonds_angstrom": {"H248": 1.512, "As104": 2.491, "Ga92": 2.572, "In91": 2.617}, "bond_angles_degrees": [97.7, 102.7, 104.3, 109.6, 118.9, 120.3]}], "end": [{"atom": "H248", "bonds_angstrom": {"H250": 0.749}}, {"atom": "F249", "bonds_angstrom": {"As99": 1.802}}, {"atom": "H250", "bonds_angstrom": {"H248": 0.749}}, {"atom": "As99", "bonds_angstrom": {"F249": 1.802, "As104": 2.447, "Ga92": 2.634, "In91": 2.657}, "bond_angles_degrees": [97.0, 103.5, 105.5, 109.2, 117.0, 121.5]}]}, "near_atoms_in_HSE06_angstrom": {"start": {"H250": [-2.59, 2.44, 0.71], "H248": [-2.01, 0.3, 0.02], "F249": [-1.77, 2.48, 1.17], "O170": [-0.45, 0.35, 2.68], "Al200": [-0.96, -1.32, 2.29], "As99": [-2.33, 0.7, -1.41], "O128": [0.73, -1.99, 1.8], "Ga92": [-0.22, 1.65, -2.53], "As100": [1.56, 2.41, -0.91], "O153": [-1.69, -2.49, 1.0], "Al135": [-0.09, -3.2, 0.69], "O151": [2.36, 0.36, 2.34], "Al180": [2.38, -1.41, 2.13], "In95": [2.42, -1.48, -2.19], "As103": [3.47, 0.78, -1.24], "Al185": [-2.02, 0.7, 3.62], "O229": [-2.7, -0.77, 2.84], "As84": [0.93, -0.09, -3.85], "As98": [1.46, -3.67, -1.0], "In91": [-3.47, -1.46, -2.36], "O228": [-1.17, 2.24, 4.26], "O217": [-3.45, 1.73, 3.15], "As104": [-4.23, 2.23, -0.92], "As83": [-1.66, 3.06, -3.96], "As97": [-0.97, 5.13, -0.92], "Al190": [-2.45, 3.26, 3.61], "O222": [-2.0, 4.65, 2.72], "In89": [-3.14, 4.33, -2.16], "Al113": [-1.55, 5.67, 1.38], "Al210": [-5.14, 1.09, 2.94], "As88": [-5.0, -0.05, -3.92], "O247": [-5.31, 4.32, 0.98]}, "top, those over 0.1 Å from the start": {"H250": [0.0, 0.0, 0.0], "H248": [0.14, -0.61, -0.41], "F249": [-2.01, 1.21, 1.18], "O170": [-0.27, 0.18, 2.66], "Al200": [-0.88, -1.43, 2.27], "As99": [-2.46, 1.09, -1.09], "O128": [0.8, -2.15, 1.81], "Ga92": [-0.2, 1.86, -2.43], "As100": [1.64, 2.51, -0.88], "O153": [-1.62, -2.6, 0.96], "Al135": [-0.03, -3.32, 0.67], "O151": [2.44, 0.3, 2.33], "Al185": [-1.97, 0.76, 3.13], "O229": [-2.64, -0.85, 2.7], "As84": [0.86, 0.02, -3.77], "In91": [-3.41, -1.25, -2.1], "O228": [-1.13, 2.22, 4.05], "As104": [-4.33, 2.44, -1.07], "O222": [-2.09, 4.46, 2.49], "In89": [-3.12, 4.54, -2.2]}, "end, those over 0.1 Å from the start": {"H250": [0.26, 0.0, -0.17], "H248": [0.34, -0.68, -0.48], "F249": [-2.06, 0.44, 0.38], "As99": [-2.42, 0.84, -1.34], "As104": [-4.33, 2.31, -0.9], "O222": [-1.97, 4.45, 2.53]}}, "other_routes_in_r²SCAN": ["Its top lies 0.78 eV under the given one's, and in it As99–F249 doesn't change as named.", "Its top lies 0.26 eV over the given one's."], "run_times": ["r²SCAN relaxation in our DFT code (247 atoms): 162 s on 16 vCPUs (AMD EPYC).", "r²SCAN single point with a search for lower states in our DFT code (247 atoms): 108 s on 32 vCPUs (AMD EPYC).", "sketches of the reaction's routes from a model of springs: 4 s on 2 vCPUs (AMD EPYC).", "searches for saddles and their ends with a learned potential, and not DFT (249 atoms): 91 s on one shared H100.", "r²SCAN single point in our DFT code, 4 runs (249 atoms): 94 to 182 s each on 16 vCPUs (Intel Xeon).", "r²SCAN relaxation of a reaction's end in our DFT code, 6 runs (249 atoms): 196 to 745 s each on 16 vCPUs (AMD EPYC, Intel Xeon).", "r²SCAN relaxation of a reaction's end in our DFT code, 5 runs (247 to 249 atoms): 15 to 34 s each on one H100.", "r²SCAN elastic band in our DFT code, 3 runs (249 atoms): 80 to 192 s each on one H100.", "r²SCAN single point with a search for lower states in our DFT code, 4 runs (247 to 249 atoms): 15 to 24 s each on one H100.", "HSE06 relaxation in our DFT code (247 atoms): 280 s on 32 vCPUs (AMD EPYC).", "HSE06 single point with a search for lower states in our DFT code (247 atoms): 54 s on one H200.", "HSE06 relaxation of a reaction's end in our DFT code, 3 runs (247 to 249 atoms): 21 to 25 s each on one H100.", "HSE06 elastic band in our DFT code (249 atoms): 425 s on one H100.", "HSE06 single point with a search for lower states in our DFT code, 4 runs (247 to 249 atoms): 55 to 61 s each on one H100.", "HISS single point with a search for lower states in our DFT code, 4 runs (247 to 249 atoms): 69 to 90 s each on one H100.", "HISS single point with a search for lower states in our DFT code (247 atoms): 81 s on one H200.", "RPBE single point with a search for lower states in our DFT code, 4 runs (247 to 249 atoms): 14 to 21 s each on one H100.", "RPBE single point with a search for lower states in our DFT code (247 atoms): 78 s on 32 vCPUs (AMD EPYC).", "r²SCAN+rVV10 single point with a search for lower states in our DFT code, 4 runs (247 to 249 atoms): 15 to 22 s each on one H100.", "r²SCAN+rVV10 single point with a search for lower states in our DFT code (247 atoms): 88 s on 32 vCPUs (AMD EPYC).", "r²SCAN displacements of hydrogen in our DFT code, 3 runs (249 atoms): 597 to 835 s each on 16 vCPUs (AMD EPYC, Intel Xeon)."]}